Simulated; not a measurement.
{"formula": "VCr3Al2C2", "space_group": "P3m1", "property": "orbital make-up of the electronic states", "method": {"name": "r²SCAN, with Löwdin's projections of the states", "program": "our DFT code", "known_error": "In our tests on 61 crystals, our DFT code and VASP agreed within 0.05 eV on a centre and 1 point on a share nine times in ten, but another choice of orbitals often changes a share by 10 to 60% of itself, and typically moves a centre by 0.1 eV, or by 0.3 for an early metal's d and 0.7 for a metal's p."}, "notes": ["Our DFT code projects the states on free atoms' orbitals, made orthogonal by Löwdin's method, and our own script averages over energy, so counts and shares are approximate.", "A shell's centre is the mean energy of the middle 80% of its filled states, over all its element's atoms, and its marks are the means around their 10% and 90% points. Its count includes its share of the bonds, so a formally empty shell has one too.", "Energies are from the Fermi level, and states are counted down to −17 eV. A shell may have gaps between its marks, so its centre is a mean and needn't be a level. Weight in a distant band can pull a mark far out, and the centre too.", "Densities of states are of both spins, and are converged to about 5%, except beside narrow peaks and in dips. Those at the Fermi level are averaged over about 0.1 eV, so beside a steep edge they take in its tail.", "The rest of the states lies in shells that aren't named, such as most elements' outer s, or in no orbital, as between the atoms. Most metals' empty p shells aren't projected on, so their neighbours' counts and shares take in part of that weight.", "The remaining notes are on the crystal's structure and ground state.", "r²SCAN puts the magnetic metals Cr, Fe and Co too low in energy beside many of their compounds, so one that has been made can seem unstable, most of all where that element is among its competing phases.", "r²SCAN can give a metal moments that are too large, or that the real one lacks, and can choose the wrong order."], "caution": "The crystal's structure or ground state is in some doubt; see the notes after the results.", "structure": {"cell": {"a": 2.863, "c": 12.908}, "sites": [["V", "1a", 0, 0, 0], ["Cr", "1a", 0, 0, 0.3313], ["Cr", "1b", "1/3", "2/3", 0.5006], ["Cr", "1b", "1/3", "2/3", 0.8268], ["Al", "1a", 0, 0, 0.6627], ["Al", "1b", "1/3", "2/3", 0.1673], ["C", "1c", "2/3", "1/3", 0.4157], ["C", "1c", "2/3", "1/3", 0.9124]], "relaxed_in": "r²SCAN", "starting_structure": "a calculated one, made by putting other elements into a structure from the Materials Project or the Crystallography Open Database and relaxing it with the learned potential PET-OMat"}, "values": {"filled_shells": {"V 3d": {"electrons_per_atom": 3.9, "centre_eV": -2.59, "lower_mark_eV": -6.5, "upper_mark_eV": -0.4}, "Cr 3d": {"electrons_per_atom": 5.1, "centre_eV": -2.66, "lower_mark_eV": -6.3, "upper_mark_eV": -0.5}, "Al 3p": {"electrons_per_atom": 2.2, "centre_eV": -3.7, "lower_mark_eV": -7.6, "upper_mark_eV": -1.5}, "C 2p": {"electrons_per_atom": 3.2, "centre_eV": -4.89, "lower_mark_eV": -6.6, "upper_mark_eV": -3.0}}, "states_at_the_fermi_level_per_eV_per_atom": 0.53, "mean_states_per_eV_per_atom_in_ranges_from_the_fermi_level": {"−1.5 to 0 eV": 0.57, "−0.3 to 0 eV": 0.5, "0 to 0.3 eV": 0.56, "0 to 1.5 eV": 0.73}, "shares_at_the_fermi_level_percent": {"Cr 3d": 63, "V 3d": 26, "Al 3p": 5, "C 2p": 4, "the rest": 3}, "states_at_the_fermi_level_per_eV_per_atom_of_its_element": {"V 3d": 1.09, "Cr 3d": 0.89, "Al 3p": 0.1, "C 2p": 0.079}}, "ground_state": {"method": "r²SCAN", "program": "our DFT code", "energy_above_hull_meV_per_atom": 48, "magnetic_order": "antiferromagnetic"}, "notes_on_the_results": {"notes": ["Within 1.5 eV of the Fermi level the density of states, per eV and atom and averaged over about 0.1 eV, is highest (1.02) at +1.10 eV. Within 1.5 eV of the Fermi level it is lowest (0.40) at +0.35 eV.", "The remaining notes are on the crystal's structure and ground state.", "In its magnetic order, a distortion strains the crystal by up to 0.3% and shifts atoms by up to 0.04 Å, which is averaged out in the structure that is given."]}, "run_times": {"this_property": ["Our DFT code, r²SCAN single point with density of states (16 atoms, 1,008 k-points, 7,406-point k-mesh for the density of states, spin-polarised): 6.6 min on 16 vCPUs (AMD EPYC)."]}}